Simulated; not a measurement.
{"formula": "Bi3InO6", "space_group": "R-3", "property": "point defect", "of": {"defect": "Mg on In's site", "site": ["In", "3a", 0, 0, 0]}, "method": {"name": "DD-RSH-CAM supercell at one k-point, with the atoms held where r²SCAN left them after a search in PBEsol, and corrected for its size", "program": "VASP 6.6.1, with our DFT code for the band gap and the permittivities, and pydefect 0.10.1 for the correction", "known_error": "Four deep acceptors' levels were 0.4 to 1.2 eV deeper than measured."}, "notes": ["This Mg has no valence electron left to give once the defect's charge is −1, so at +1 the further holes are on the host's atoms. Only the nearest neighbours are listed, so longer bonds may be left out.", "In our tests on nine oxides of Zn, Cd or main-group metals, DD-RSH-CAM's gap was always wider than the measured one, by 0.7 eV on average. So this gap may be too wide, and levels may lie nearer one edge or both than is given.", "The remaining notes are on the crystal's structure and ground state.", "With spin–orbit coupling a gap in r²SCAN is usually too narrow, so it needn't be nearer the real one than the gap without."], "caution": "Some of these results are doubtful; see the notes after them.", "structure": {"cell": {"a": 10.327, "c": 10.749}, "sites": [["Bi", "18f", 0.05, 0.2571, 0.2031], ["In", "3a", 0, 0, 0], ["In", "3b", 0, 0, 0.5], ["O", "18f", 0.0202, 0.1725, 0.8715], ["O", "18f", 0.0562, 0.2017, 0.3936]], "relaxed_in": "r²SCAN", "starting_structure": "a calculated one from the Alexandria database"}, "values": {"host_band_gap_eV": 4.01, "stable_charges": null, "transition_levels": [{"charges": "+1/-1", "above_valence_band_eV": null, "below_conduction_band_eV": null}]}, "ground_state": {"method": "r²SCAN", "program": "our DFT code", "energy_above_hull_meV_per_atom": 59, "magnetic_order": "none"}, "notes_on_the_results": {"notes": ["Charges from +1 to −1 were calculated, in a supercell of 60 atoms whose images lie 10.3 Å apart. There, at one mean-value k-point, away from Γ, VASP relaxed ten defect structures with PBEsol, and then, with r²SCAN, the best at each charge that the defect held. A relaxation stops, often at its first step in the second functional, once it is predicted to gain under 4 meV more in the first or 8 meV in the second, and that gain is counted. One that runs out of steps may have up to 50 meV left. The size correction (after Kumagai and Oba) uses a static permittivity of 15 to 28 by axis. Of two sites it is on the one that is lowest at a charge of −1, by 0.26 eV in PBEsol. Its other charges were started only there, and on another site its levels may differ.", "VASP then ran DD-RSH-CAM on two of the defect's structures and on the perfect cell, with the atoms held. Those are the states that were stable in r²SCAN or might become so, and the hybrid hasn't tested any other charge. The valence-band top is the perfect cell's highest level, moved by r²SCAN's step from its k-point to the true top, and the gap of 4.0 eV is DD-RSH-CAM's by our DFT code. These values leave out spin–orbit coupling, which narrows the ground state's gap by 0.23 eV. DD-RSH-CAM's share of exact exchange falls from 100% at short range to 19% at long range, which is the inverse of the crystal's electronic permittivity, and is half way between at 0.4 Å.", "As the Fermi level rises through the gap, the defect's charge seems to go from +1 to −1. (+1/−1) isn't settled: at a charge of 0, the search for a trapped hole found only one that has at most a quarter of its orbital on any one atom, and whose depth this method can't give. Such a carrier can still be a small polaron that one atom shares with its neighbours. By r²SCAN or r²SCAN+rVV10, with the self-interaction taken out, most that we examined had over two thirds of their orbital on seven atoms. Whatever that state's energy, the charges +1 and −1 cross 0.74 eV above the valence-band top and 3.27 eV below the conduction-band bottom, so the acceptor level is at least that deep. The charge of +1 may not be stable at all, since the state at a charge of 0 may lie lower.", "Counting from the valence-band top, the study from r²SCAN's energies, in HSE06's gap of 3.4 eV, has (+1/−1) unsettled at 0.12 eV.", "At a charge of −1, it has 6 O at 2.12 Å, where In had 6 O at 2.18 Å. At a charge of +1, it has 6 O at 2.01 to 2.24 Å, where In had 6 O at 2.18 Å, and lies 0.3 Å off the site, and 2 O atoms have moved 0.7 to 0.8 Å off their sites, and two O have formed a bond of 1.52 Å.", "At a charge of +1, DD-RSH-CAM leaves a force of 0.9 eV/Å, net of any in the perfect cell, on an atom, so that state might gain up to some tenths of an eV by relaxing.", "The remaining notes are on the crystal's structure and ground state.", "Without spin–orbit coupling, a wide gap in r²SCAN of an oxide of Bi is typically within about 10% of the measured edge of absorption."]}, "run_times": {"this_property": ["Our DFT code, r²SCAN DFPT permittivity and Born charges with their ground state (20 atoms, 54 k-points, further k-points of its own for the field's response): 16 s on 16 vCPUs (AMD EPYC).", "Our DFT code, RPA@r²SCAN dielectric matrix at one q-point with its ground state (20 atoms, 4 k-points, 1,381 empty bands, 150 eV screening cutoff): 28 s on 16 vCPUs (AMD EPYC).", "Our DFT code, DD-RSH-CAM single point (20 atoms, 54 k-points): 1.9 min on 16 vCPUs (AMD EPYC).", "Our DFT code, DD-RSH-CAM's screened stand-in single point with band energies (20 atoms, 54 k-points, bands at 3 k-points): 3.2 min on 16 vCPUs (AMD EPYC).", "Our DFT code, r²SCAN single point (20 atoms, 54 k-points): 14 s on 4 vCPUs (Intel Xeon Platinum 8488C).", "Our DFT code, HSE06 single point with band energies (20 atoms, 54 k-points, bands at 3 k-points): 2.9 min on 16 vCPUs (AMD EPYC).", "Our DFT code, r²SCAN single point with band energies (20 atoms, 81 k-points, bands at 4 k-points): 11 s on 4 vCPUs (Intel Xeon 6975P-C).", "Our DFT code, r²SCAN DFPT Γ-point phonons, permittivity and Born charges with their ground state (20 atoms, 54 k-points, further k-points of its own for the field's response): 74 s on 16 vCPUs (AMD EPYC).", "pydefect, finite-size charge corrections, 17 runs: 2 to 4 s each on 4 vCPUs, summing to 41 s.", "Its runs, timed or not, include those on the perfect crystal, and the semilocal search for the defect's structures."]}}